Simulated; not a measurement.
{"formula": "Bi4(P2Se6)3", "space_group": "P-1", "property": "point defect", "of": {"defect": "Cl on Se's site", "site": ["Se", "2i", 0.1725, 0.7771, 0.3009]}, "method": {"name": "r²SCAN+rVV10 supercell at one k-point, searched from several starting structures in PBEsol, corrected for its size, and set against HSE06's band edges", "program": "VASP 6.6.1, with our DFT code for the band edges and the permittivity, and pydefect 0.10.1 for the correction", "known_error": "Twenty donors' levels were 0.15 eV from measured ones on average, but the seven deeper than 0.1 eV were 0.4 off and the worst 1.4; formation energies were 0.5 eV off for Schottky and Frenkel pairs, nearly all in halides, and a like calculation of neutral oxygen vacancies was 0.8 eV off."}, "notes": ["Only the nearest neighbours are listed, so longer bonds may be left out.", "The remaining notes are on the crystal's structure and ground state.", "Without spin–orbit coupling, the gap in r²SCAN+rVV10 of a compound of Pb, Bi or Po can be far wider than the real one, as it is in PbTe and Bi₂Te₃.", "With spin–orbit coupling a gap in r²SCAN+rVV10 is usually too narrow, so it needn't be nearer the real one than the gap without."], "caution": "Some of these results are doubtful; see the notes after them.", "structure": {"cell": {"a": 6.796, "b": 12.261, "c": 17.899, "alpha": 93.81, "beta": 90.43, "gamma": 91.58}, "sites": [["Bi", "2i", 0.0211, 0.1001, 0.1128], ["Bi", "2i", 0.0664, 0.4673, 0.8108], ["Bi", "2i", 0.4317, 0.9721, 0.3103], ["Bi", "2i", 0.4704, 0.6053, 0.6158], ["P", "2i", 0.0525, 0.1647, 0.7716], ["P", "2i", 0.0611, 0.4894, 0.4423], ["P", "2i", 0.0732, 0.8248, 0.113], ["P", "2i", 0.4278, 0.4131, 0.1512], ["P", "2i", 0.4308, 0.0792, 0.4872], ["P", "2i", 0.4523, 0.7468, 0.8197], ["Se", "2i", 0.1168, 0.9888, 0.7494], ["Se", "2i", 0.1203, 0.3179, 0.4193], ["Se", "2i", 0.1432, 0.6553, 0.0835], ["Se", "2i", 0.155, 0.3782, 0.0861], ["Se", "2i", 0.1593, 0.4362, 0.6271], ["Se", "2i", 0.1725, 0.7771, 0.3009], ["Se", "2i", 0.1651, 0.0294, 0.4216], ["Se", "2i", 0.1677, 0.1043, 0.9519], ["Se", "2i", 0.1986, 0.7008, 0.7463], ["Se", "2i", 0.3009, 0.1887, 0.244], ["Se", "2i", 0.3144, 0.2706, 0.779], ["Se", "2i", 0.3273, 0.9396, 0.114], ["Se", "2i", 0.3344, 0.5949, 0.446], ["Se", "2i", 0.3514, 0.8501, 0.5869], ["Se", "2i", 0.3552, 0.5102, 0.9203], ["Se", "2i", 0.3643, 0.1668, 0.5938], ["Se", "2i", 0.3753, 0.5095, 0.258], ["Se", "2i", 0.3886, 0.8322, 0.9267]], "relaxed_in": "r²SCAN+rVV10", "starting_structure": "a measured one from the Crystallography Open Database"}, "values": {"host_band_gap_eV": 2.04, "stable_charges": [1, -1], "transition_levels": [{"charges": "+1/-1", "above_valence_band_eV": 1.45, "below_conduction_band_eV": 0.6}], "formation_energy_with_fermi_level_at_valence_band_top_eV": {"+1": -0.54, "-1": 2.35}, "formation_energy_with_fermi_level_in_mid_gap_eV": 0.48, "growth_for_these_energies": {"favours_the_defect": "most", "chemical_potentials_from_elements_at_0_K_eV": {"Cl": -1.2, "Se": -0.05}, "in_equilibrium_with": ["solid BiCl₃ from our own calculations", "solid PSe from the Materials Project"]}}, "ground_state": {"method": "r²SCAN+rVV10", "program": "our DFT code", "energy_above_hull_meV_per_atom": 0, "magnetic_order": "none"}, "notes_on_the_results": {"notes": ["Charges from +1 to −1 were calculated, in a supercell of 112 atoms whose images lie 13.6 Å apart. There, at one mean-value k-point, away from Γ, VASP relaxed twelve defect structures with PBEsol, and then, with r²SCAN+rVV10, the best at each charge that the defect held. A relaxation stops, often at its first step in the second functional, once it is predicted to gain under 4 meV more in the first or 8 meV in the second, and that gain is counted. One that runs out of steps may have up to 50 meV left. The size correction (after Kumagai and Oba) uses a static permittivity of 22 to 40 by axis. Of three sites it is on the one that is lowest at a charge of +1, by 0.12 and 0.13 eV in PBEsol. Its other charges were started only there, and on another site its levels may differ. Of the 18 sites that Se has, only three were calculated.", "Aligned by the mean electrostatic potential, HSE06's valence-band top lies 0.26 eV below r²SCAN+rVV10's, and its conduction-band bottom 0.15 eV above r²SCAN+rVV10's, whose gap is 1.63 eV with the supercell's settings. These values leave out spin–orbit coupling, which narrows the ground state's gap by 0.39 eV. Unless it is said below, a deep level stays put while those edges move, so its depth changes by that edge's shift.", "The level (+1/−1) takes more than one electron at once (negative U), and there the charge 0 lies 0.24 eV higher with its electron self-trapped (and its self-interaction taken out).", "At a charge of +1, it has 1 P at 2.07 Å, where Se had 1 P at 2.16 Å. At a charge of −1, it has 1 Bi at 2.62 Å, 1 P at 2.97 Å and 1 Se at 3.08 Å, where Se had 1 P at 2.16 Å, and lies 0.8 Å off the site.", "The following capture's numbers are only for information, and aren't settled, since one of its two states is never stable. At a charge of 0 the defect can capture a hole from the valence-band top, which frees 1.69 eV. The atoms then move, by 5.9 amu^½ Å in mass-weighted distance, and give 0.89 eV to phonons, so the emission peaks at 0.80 eV. Of that relaxation, 0.08 eV is the correction for the cell's size, mostly for the ions' polarisation beyond it. The motion and its forces are only those within the cell. By the forces that set off that motion, the phonons' mean energy is 17 meV, and so the Huang–Rhys factor is 53. That makes the band 0.29 eV wide at half its height in the cold, and 0.51 eV at 300 K. The two states' parabolas cross 0.18 eV up, which is the classical barrier to capture without light. Any error in HSE06's gap passes into these energies. This capture is at the level (+1/0), 1.69 eV above the valence-band top and 0.36 eV below the conduction-band bottom. That isn't among the levels above, since the state at a charge of 0 misses being stable by 0.24 eV where it comes nearest. In that state the electron traps itself. 25% of its orbital is on one P, with 23% on one Cl and 28% in all on two Se nearby. The P's bond to Cl, of 2.07 Å, lengthens by 0.38 Å, its 2 bonds to Se, of 2.13 to 2.18 Å, lengthen by 0.05 Å, and its bond to P, of 2.23 Å, hardly changes.", "With the Fermi level at the valence-band top, the formation energy is 1.15 eV at a charge of 0. By these runs that charge is never stable.", "Cl₂ is taken as no richer than at 1000 K and 1 bar, and all else is at 0 K. With the Fermi level less than 0.54 eV above the valence-band top its energy is below zero, so it would form until it had pushed the Fermi level back.", "Another form of this crystal is 1 meV per atom lower, so this one may be unstable to a distortion that this supercell can't hold.", "The remaining notes are on the crystal's structure and ground state.", "The ground state's band edges weren't searched for again with spin–orbit coupling, so its gap with that may be too wide."]}, "run_times": {"this_property": ["Our DFT code, r²SCAN single point, 2 runs (56 atoms): 22 s (6 k-points) and 65 s (30 k-points) on 16 vCPUs (AMD EPYC).", "Our DFT code, r²SCAN single point with band energies, 4 runs (56 atoms): from 45 s (18 k-points, bands at 4 k-points) to 2.5 min (6 k-points, bands at 70 k-points) on 16 vCPUs (AMD EPYC), summing to 6.3 min.", "Our DFT code, HSE06 single point with band energies (56 atoms, 4 k-points, bands at 3 k-points): 31 min on 32 vCPUs (AMD EPYC).", "Our DFT code, r²SCAN DFPT Γ-point phonons, permittivity and Born charges with their ground state (56 atoms, 12 k-points, further k-points of its own for the field's response): 33 min on 16 vCPUs (AMD EPYC).", "pydefect, finite-size charge corrections, 22 runs: 2 to 5 s each on 4 vCPUs, summing to 60 s.", "Its runs, timed or not, include those on the perfect crystal, and any on an element, but not those behind its hull of competing phases."]}}